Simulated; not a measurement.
{"formula": "LaZn", "space_group": "Pm-3m", "property": "shifts of the vibrations at Γ with pressure", "method": {"name": "harmonic modes at Γ, from force constants by perturbation theory in r²SCAN, in cells with 2% less and more volume, with the shape and atoms relaxed", "program": "The DFT code, with our own scripts for the modes and their slopes", "known_error": "In our only test on a metal, Sb, the slope was nearly twice the measured one, while in 14 insulators without moments, half of 62 measured slopes, all under 10 cm⁻¹ per GPa, were met within 0.4."}, "notes": ["A Grüneisen parameter is −d ln ν/d ln V, and a slope is that times the frequency over the bulk modulus, both at zero pressure and 0 K.", "In our tests, two codes' Grüneisen parameters differed by up to 0.15 for lines above 170 cm⁻¹, and mostly by up to 0.4 for those from 90 to 150, and none under 90 was compared. For a line near 90 cm⁻¹ that pressure softens fast, they were −5.9 and −4.4.", "In our tests on 20 non-magnetic metals in r²SCAN, 1.5 times the k-points along each axis changed the highest line's Grüneisen parameter by 3% or less in 18, and by 10 and 14% in the other two.", "The k-points can move a metal's low modes far: in our tests a denser mesh raised one by half in one metal, and made a large imaginary one real in another."], "caution": "Some of these results are doubtful; see the notes after them.", "structure": {"cell": {"a": 3.753}, "sites": [["La", "1a", 0, 0, 0], ["Zn", "1b", 0.5, 0.5, 0.5]], "relaxed_in": "r²SCAN", "starting_structure": "a measured one from the Crystallography Open Database"}, "values": {"highest_mode_slope_cm-1_per_GPa": 4.7, "highest_mode_gruneisen_parameter": 2.0, "least_gruneisen_parameter_of_modes_from_50_cm-1": 2.0, "modes": [{"frequency_cm-1": 117, "symmetry": "T1u", "allowed_in": "infrared", "gruneisen_parameter": 2.0, "slope_cm-1_per_GPa": 4.7, "kinetic_energy_and_motion": "Zn 68%, La 32%"}], "bulk_modulus_GPa": 49}, "ground_state": {"method": "r²SCAN", "program": "dft", "energy_above_hull_meV_per_atom": 0, "magnetic_order": "none"}, "notes_on_the_results": {"notes": ["If it's really a metal, free electrons largely hide the infrared lines.", "Its harmonic spectrum, by frozen waves, has a mode of 15i cm⁻¹ at M, so the crystal may distort at 0 K, and all of this is for the undistorted structure."]}, "run_times": {"this_property": ["r²SCAN relaxation in a fixed cell, 3 runs (2 atoms, 4,000 k-points, 1 step): 7 s each on 4 vCPUs (AMD EPYC), summing to 21 s.", "r²SCAN DFPT Γ-point phonons with their ground state, 3 runs (2 atoms, 4,000 k-points): 24 to 26 s each on 16 vCPUs (AMD EPYC), summing to 75 s.", "Together these used 21 vCPU-minutes."]}}